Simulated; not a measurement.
{"formula": "Ca5Mg3Cl16", "space_group": "Cm", "property": "Bader charges", "method": {"name": "r²SCAN+rVV10, with Bader's analysis of the density", "program": "our DFT code", "known_error": "In our tests on over 100 crystals, our DFT code's and VASP's mean charges of an element differed by 0.01 e in the median, and by about 0.3 e at most, in perchlorates, where our DFT code's match a calculation with all the electrons."}, "notes": ["Sites are numbered by element in the order of the structure's list, and are given only where an element's atoms differ by 0.05 e or more.", "A Bader charge is not an oxidation state: in a salt it's usually smaller, and in an alloy it also counts how the atoms share the space.", "Our own script averages the atoms' charges, and gives any maximum of the density on a bond between two like atoms of a non-metal or metalloid to those atoms.", "The remaining notes are on the crystal's structure and ground state.", "The gap of a halide in r²SCAN+rVV10 is typically 25 to 35% too narrow, by our tests."], "structure": {"cell": {"a": 13.372, "b": 7.643, "c": 12.254, "beta": 91.59}, "sites": [["Ca", "2a", 0, 0, 0], ["Ca", "2a", 0.1726, 0, 0.7375], ["Ca", "2a", 0.5048, 0, 0.2299], ["Ca", "4b", 0.4164, 0.2495, 0.5009], ["Mg", "2a", 0.6646, 0, 0.4999], ["Mg", "4b", 0.249, 0.2488, 0.0028], ["Cl", "2a", 0.1777, 0, 0.1153], ["Cl", "2a", 0.324, 0, 0.8908], ["Cl", "2a", 0.3437, 0, 0.3665], ["Cl", "2a", 0.514, 0, 0.6195], ["Cl", "2a", 0.6748, 0, 0.1117], ["Cl", "2a", 0.818, 0, 0.3856], ["Cl", "2a", 0.8201, 0, 0.8922], ["Cl", "2a", 0.9928, 0, 0.6332], ["Cl", "4b", 0.0847, 0.2689, 0.3796], ["Cl", "4b", 0.0977, 0.242, 0.8802], ["Cl", "4b", 0.2461, 0.2649, 0.6165], ["Cl", "4b", 0.405, 0.2565, 0.12]], "relaxed_in": "r²SCAN+rVV10", "starting_structure": "a calculated one from the Alexandria database"}, "values": {"mean_charges_e": {"Ca": 1.59, "Mg": 1.74, "Cl": -0.82}, "charges_of_unlike_sites_e": {"Cl1": -0.85, "Cl2": -0.85, "Cl3": -0.79, "Cl4": -0.82, "Cl5": -0.85, "Cl6": -0.81, "Cl7": -0.84, "Cl8": -0.8, "Cl9": -0.82, "Cl10": -0.82, "Cl11": -0.83, "Cl12": -0.83}, "mean_basin_volumes_Å3": {"Ca": 13.0, "Mg": 5.6, "Cl": 33.5}}, "ground_state": {"method": "r²SCAN+rVV10", "program": "our DFT code", "energy_above_hull_meV_per_atom": 34, "magnetic_order": "none"}, "run_times": {"this_property": ["Our DFT code, r²SCAN+rVV10 single point with Bader charges (24 atoms, 60 k-points): 34 s on 16 vCPUs (Intel Xeon)."]}}